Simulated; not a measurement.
{"formula": "Ir2Al8Ge", "space_group": "C2/m", "property": "relaxed structure and formation energy", "method": {"name": "r²SCAN", "program": "dft", "known_error": "On alloys and other crystals with few anions or none in our tests, it missed measured formation enthalpies by 0.05 eV per atom and volumes by 1.5% on average. Its competing phases and elements may have used any of our builds. Put on one zero, their energies agreed within 0.13 meV per atom in nine of ten, but about one magnetic run in fifty ended in another state."}, "notes": ["A learned potential took the relaxation's first steps, and DFT finished it. No distortion of lower symmetry was looked for, except any that an order of spins or orbitals brings, so the crystal may be unstable against one.", "The values with spin–orbit coupling rest on a further run, with no atom moved. All the others leave it out.", "The hull is built from a list of measured and predicted phases of these elements, in the same method. Most of those were relaxed by a learned potential and then loosely by DFT, which in a few left the potential's cell as it was.", "In our tests the cohesive energies of 22 transition metals missed by 0.4 eV per atom on average, and a compound carries its elements' errors in proportion.", "The states at the Fermi level are averaged over about 0.1 eV.", "A label such as Al1 counts that element's sites, in the structure's order.", "The formation energy is relative to fcc Ir, fcc Al and diamond Ge.", "Our list of phases has no other structure of this formula, so none was compared."], "structure": {"cell": {"a": 6.921, "b": 14.267, "c": 4.696, "beta": 132.55}, "sites": [["Ir", "4g", 0, 0.3431, 0], ["Al", "4h", 0, 0.1027, 0.5], ["Al", "4i", 0.4462, 0, 0.6971], ["Al", "8j", 0.2473, 0.3139, 0.7501], ["Ge", "2a", 0, 0, 0]], "relaxed_in": "r²SCAN", "before_relaxation": {"source": "a calculated one from the Alexandria database", "space_group": "C2/m", "cell": {"a": 6.968, "b": 14.401, "c": 4.769, "beta": 133.06}, "sites": [["Ir", "4g", 0, 0.3436, 0], ["Al", "4h", 0, 0.1019, 0.5], ["Al", "4i", 0.455, 0, 0.7057], ["Al", "8j", 0.2477, 0.3132, 0.7504], ["Ge", "2a", 0, 0, 0]]}}, "values": {"formation_energy_eV_per_atom": -0.484, "energy_above_hull_meV_per_atom": 72, "cohesive_energy_eV_per_atom": 4.74, "band_gap_eV": 0.0, "states_at_fermi_level_per_eV_per_atom": 0.24, "unenhanced_sommerfeld_coefficient_mJ_per_K2_per_mol_of_atoms": 0.58, "density_g_per_cm3": 6.54, "volume_Å3_per_atom": 15.53, "magnetic_order": "none", "formation_energy_with_spin_orbit_eV_per_atom": -0.478, "band_gap_with_spin_orbit_eV": 0.0, "states_at_fermi_level_with_spin_orbit_per_eV_per_atom": 0.24, "dimensions_of_bonding": 3, "is_polar": false, "nearest_neighbours_Å": {"Al–Al": 2.4, "Ir–Al": 2.54, "Al–Ge": 2.56}, "neighbours": {"Ir": "10 Al at 2.54 to 2.71 Å", "Al1": "2 Ir at 2.66 Å, 2 Ge at 2.77 Å and 9 Al at 2.92 to 3.27 Å", "Al2": "6 Al (2 at 2.40 to 2.42 and 4 at 2.95 to 3.07 Å), 2 Ir at 2.54 Å and 2 Ge at 2.56 and 3.06 Å", "Al3": "9 Al (2 at 2.52 to 2.58 and 7 at 2.92 to 3.28 Å), 3 Ir (1 at 2.58, 1 at 2.68 and 1 at 2.71 Å) and 1 Ge at 2.95 Å", "Ge": "12 Al at 2.56 to 3.06 Å [distorted icosahedron]"}, "lowest_mixture_of_other_formulas": [{"formula": "IrAl4Ge", "space_group": "I4_1/amd", "share_of_atoms": 0.545, "formation_energy_eV_per_atom": -0.517, "structure_is_from": "Alexandria"}, {"formula": "Ir2Al9", "space_group": "P2_1/c", "share_of_atoms": 0.333, "formation_energy_eV_per_atom": -0.549, "structure_is_from": "the Materials Project"}, {"formula": "IrAl3", "space_group": "P6_3/mmc", "share_of_atoms": 0.121, "formation_energy_eV_per_atom": -0.742, "structure_is_from": "the Materials Project"}], "energy_above_that_mixture_meV_per_atom": 72}, "notes_on_the_results": {"notes": ["The relaxed crystal is itself among the listed phases, one from Alexandria.", "No moments survive from a start with parallel spins."]}, "run_times": {"relaxation_and_ground_state": ["The learned potential PET-MAD, first guess at the structure, which DFT may not use (11 atoms): 12 s on 4 vCPUs (Intel Xeon).", "r²SCAN single point, 2 runs (11 atoms): 9 s (192 k-points, light settings) and 11 s (60 k-points, spin-polarised) on 4 vCPUs (AMD EPYC).", "r²SCAN single point, 2 runs (11 atoms): 6 s (192 k-points, spin-polarised, light settings) and 11 s (540 k-points) on 16 vCPUs (AMD EPYC).", "r²SCAN relaxation, 2 runs (11 atoms): 13 s (240 k-points, 6 steps) and 17 s (540 k-points, 4 steps) on 16 vCPUs (AMD EPYC).", "r²SCAN single point with band energies (11 atoms, 288 k-points, bands at 348 k-points): 12 s on 16 vCPUs (Intel Xeon).", "r²SCAN single point with density of states (11 atoms, 144 k-points, 1,152-point k-mesh for the density of states): 9 s on 16 vCPUs (AMD EPYC).", "r²SCAN+SOC single point with density of states (11 atoms, 144 k-points, 1,152-point k-mesh for the density of states): 31 s on 16 vCPUs (AMD EPYC).", "Together these used 29 vCPU-minutes."]}}